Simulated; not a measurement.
{"formula": "Na3GaF6", "space_group": "R-3", "property": "refractive index and optical absorption", "method": {"name": "r²SCAN by independent particles, moved to HSE06's gap, without excitons, local fields, phonons or spin–orbit coupling", "program": "dft", "known_error": "In our tests on 54 crystals with direct gaps over 1.2 eV, it missed the refractive index measured below the gap by 3% on average, while Abbe numbers were about a quarter too high, and absorption near the edge was often only half the measured."}, "notes": ["The onsets rest on HSE06's gap, which is too narrow in such halides, and leave out excitons, which lower a real edge and so take back part of that error. In our tests on five, that gap lay from 1.5 eV under the measured edge of absorption to 0.3 above it.", "The remaining notes are on the crystal's structure and ground state.", "The gap of a halide in r²SCAN is typically 25 to 35% too narrow, by our tests."], "values": {"refractive_index_at_long_wavelengths": 1.36, "electronic_permittivity": 1.85, "refractive_index_at_589_nm": 1.37, "birefringence_at_long_wavelengths": 0.003, "birefringence_at_589_nm": 0.003, "abbe_number": 100, "onset_of_direct_absorption_at_1_per_μm_eV": 8.72, "onset_above_band_gap_eV": 0.17, "onset_of_direct_absorption_at_10_per_μm_eV": 9.05, "direct_absorption_at_589_nm_per_μm": 0, "efficiency_of_an_ideal_solar_cell_0.5_μm_thick_by_direct_absorption_percent": 0.0}, "structure": {"cell": {"a": 5.624, "c": 13.659}, "sites": [["Na", "3a", 0, 0, 0], ["Na", "6c", 0, 0, 0.2746], ["Ga", "3b", 0, 0, 0.5], ["F", "18f", 0.0439, 0.4151, 0.2483]], "relaxed_in": "r²SCAN", "starting_structure": "a calculated one from the Open Quantum Materials Database"}, "ground_state": {"method": "r²SCAN", "program": "dft", "energy_above_hull_meV_per_atom": 13, "magnetic_order": "none"}, "notes_on_the_results": {"notes": ["Every transition is moved up by 1.43 eV, which makes the least direct gap 8.60 eV, as in HSE06. The band gap in HSE06 is 8.55 eV, and without phonons nothing is absorbed between the two.", "The transition across r²SCAN's least direct gap, at Γ, is forbidden or nearly so: its Kane energy 2|p|²/m is under 0.01 eV. The first transition at that point whose mean Kane energy is 1 eV or more lies 0.10 eV higher.", "Some polarisation reaches 1 per μm at 8.69 eV, and at 8.79 eV all of them do, a spread of 0.09 eV. By axis, it is first reached at 8.79 eV across c and 8.69 eV along c.", "Up to 16 eV, the mean ε₂, smoothed by 0.1 eV, has peaks of 1.0 at 11.0 eV, 1.1 at 13.3 eV and 1.4 at 15.5 eV.", "The remaining notes are on the crystal's structure and ground state.", "The crystal lies 13 meV per atom above another structure of this formula, one built by analogy with a form of Na₃AlF₆, in space group P2_1/c."]}, "run_times": {"this_property": ["HSE06 single point with band energies (10 atoms, 50 k-points, bands at 3 k-points): 21 s on 16 vCPUs (Intel Xeon).", "r²SCAN single point with independent-particle optics (10 atoms, 5×5×5 k-mesh, 74 bands, k·p interpolation between the k-points): 25 s on 4 vCPUs (Intel Xeon).", "r²SCAN single point with independent-particle optics (10 atoms, 5×5×5 k-mesh, 1 k-point for the optics, 22 empty bands): 10 s on 4 vCPUs (Intel Xeon).", "Together these used 7.9 vCPU-minutes."]}}